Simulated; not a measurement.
{"formula": "Nd2CuO4", "space_group": "I4/mmm", "property": "a calculation that gave no result", "of": "the paramagnet's gap, local moment and mass enhancement, from its frontier d bands alone", "method": {"name": "DMFT on the frontier bands, starting from the crystal as relaxed in r²SCAN+U (U = 3 eV on Cu)", "program": "Quantum ESPRESSO 7.5", "settings": {"bands": "r2scan", "kelvin": 600}, "in_general": "Dynamical mean-field theory, by quantum Monte Carlo without magnetic order, on only the r²SCAN d bands at the Fermi level, which must stand apart. U and J come from the constrained RPA, raised by 15% (PBEsol's by 30%) where only some d orbitals count. Only density–density terms are kept. Correlations between atoms, spin–orbit coupling and other bands, which may narrow a gap, are left out. Quantum ESPRESSO gives the bands, our DFT code U and J, w2dynamics the impurity's solution, and TRIQS the lattice sums. Our own scripts choose the bands, run the loop, fit the self-energy, and derive gaps, masses and γ.", "caveats": ["Our PAW files hold the 4f electrons of Nd in the core, as those of a trivalent ion, so its 4f moments and levels are left out unless a method treats that shell by name."]}, "notes": ["Its times may leave out other runs that it had begun."], "structure": {"cell": {"a": 3.957, "c": 12.247}, "sites": [["Nd", "4e", 0, 0, 0.351], ["Cu", "2a", 0, 0, 0], ["O", "4c", 0, 0.5, 0], ["O", "4d", 0, 0.5, 0.25]], "relaxed_in": "r²SCAN+U (U = 3 eV on Cu)", "starting_structure": "a measured one from the Crystallography Open Database"}, "notes_on_the_results": {"notes": ["In r²SCAN without spin, other bands cross Cu's d bands or pass the Fermi level beside them, so neither some of its d orbitals nor all five can be treated alone. Its states at the Fermi level are mostly of one d orbital. Bands from beneath, with little of Cu's d character, cross or mix with its band in 16% of the zone, about 0.7 eV below the Fermi level."]}, "run_times": {"this_calculation": ["Quantum ESPRESSO, r²SCAN ground state and orbital-projected bands (7 atoms): 98 s on 16 vCPUs (Intel Xeon)."]}}